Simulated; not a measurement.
{"formula": "W3MoSe4S4", "space_group": "P-6m2", "property": "Seebeck coefficient against doping and temperature", "of": {"carriers": "electrons"}, "method": {"name": "Boltzmann equation at a constant relaxation time, on HSE06's bands with spin–orbit coupling, as our own script fitted them to its levels and r²SCAN's", "program": "The DFT code and BoltzTraP2 26.3.1", "known_error": "In our tests on 16 doped crystals with gaps under 1 eV in r²SCAN, it missed 66 measured coefficients by 20 μV/K in the median, and nine in ten by under 70. Our checks add no k-points between the lines that a note describes, so a value can occasionally be off by several times what they show, above all where many bands cross near an edge, as in a supercell."}, "notes": ["Each mass is that of one parabolic band with as many electrons and the same conductivity or Seebeck coefficient. Those are of the electrons alone, and count the undoped crystal's own among them.", "While one sign of carrier conducts, the coefficient depends on how the relaxation time changes with energy, and not on its length. The second set of values has scattering in proportion to the density of states, which in doped crystals missed measurements by more, nearly always falling short, and sometimes had the wrong sign.", "Doping only moves the Fermi level in the static crystal's bands, which is crude at 10²¹ per cm³. Phonon drag and polarons are left out, and whether the crystal can be so doped or so heated isn't calculated.", "The remaining notes are on the crystal's structure and ground state.", "With spin–orbit coupling a gap in r²SCAN+rVV10 is usually too narrow, so it needn't be nearer the real one than the gap without."], "caution": "Some of these results are doubtful; see the notes after them.", "values": {"net_doping_per_cm3": [1e+18, 1e+19, 1e+20, 1e+21], "seebeck_coefficient_microvolt_per_K": {"300 K": [-488, -291, -104, -35], "600 K": [-558, -360, -168, -66], "900 K": [-577, -412, -220, -93]}, "seebeck_coefficient_with_scattering_by_density_of_states_microvolt_per_K": {"300 K": [-466, -271, -95, 7], "600 K": [-533, -336, -140, 12], "900 K": [-501, -367, -170, -1]}, "seebeck_coefficient_by_axis_microvolt_per_K": {"a": {"300 K": [-488, -291, -104, -35], "600 K": [-558, -360, -167, -64], "900 K": [-576, -410, -219, -91]}, "c": {"300 K": [null, null, null, null], "600 K": [null, null, null, null], "900 K": [null, null, null, null]}}, "conductivity_over_relaxation_time_1e18_per_ohm_m_s": {"300 K": [0.073, 0.72, 6.8, 46], "600 K": [0.067, 0.67, 6.4, 44], "900 K": [0.064, 0.6, 5.8, 42]}, "conductivity_over_relaxation_time_by_axis_1e18_per_ohm_m_s": {"a": {"300 K": [0.11, 1.1, 10, 67], "600 K": [0.1, 1.0, 9.5, 65], "900 K": [0.095, 0.9, 8.6, 61]}, "c": {"300 K": [null, null, null, null], "600 K": [null, null, null, null], "900 K": [null, null, null, null]}}, "undoped_seebeck_coefficient_microvolt_per_K": {"600 K": -250, "900 K": -201}, "undoped_seebeck_coefficient_with_scattering_by_density_of_states_microvolt_per_K": {"600 K": 171, "900 K": 75}, "undoped_seebeck_coefficient_by_axis_microvolt_per_K": {"a": {"600 K": -250, "900 K": -202}, "c": {"600 K": null, "900 K": null}}, "undoped_conductivity_over_relaxation_time_1e18_per_ohm_m_s": {"600 K": 0.00055, "900 K": 0.019}, "undoped_conductivity_over_relaxation_time_by_axis_1e18_per_ohm_m_s": {"a": {"600 K": 0.00082, "900 K": 0.028}, "c": {"600 K": null, "900 K": null}}, "undoped_carriers_of_each_sign_per_cm3": {"600 K": 5000000000000000.0, "900 K": 1.9e+17}, "fermi_level_above_the_conduction_band_bottom_eV": {"300 K": [-0.09, -0.03, 0.07, 0.35], "600 K": [-0.22, -0.1, 0.04, 0.34], "900 K": [-0.38, -0.2, 0.0, 0.31]}, "conductivity_mass_in_electron_masses": {"300 K": [0.39, 0.39, 0.41, 0.62], "600 K": [0.42, 0.42, 0.44, 0.64], "900 K": [0.47, 0.47, 0.49, 0.68]}, "seebeck_mass_in_electron_masses": {"300 K": [0.96, 0.95, 0.82, 1.2], "600 K": [0.82, 0.82, 0.78, 1.1], "900 K": [0.82, 0.82, 0.82, 1.1]}, "highest_power_factor_over_relaxation_time_1e10_W_per_m_K2_s": {"300 K": 8.7, "600 K": 19, "900 K": 36}, "doping_at_that_power_factor_per_cm3": {"300 K": 4e+19, "600 K": 1e+21, "900 K": 1e+21}, "seebeck_coefficient_at_that_power_factor_microvolt_per_K": {"300 K": -167, "600 K": -66, "900 K": -93}, "with_a_coefficient_of_at_least_100_microvolt_per_K": {"highest_power_factor_over_relaxation_time_1e10_W_per_m_K2_s": {"600 K": 18, "900 K": 36}, "doping_at_that_power_factor_per_cm3": {"600 K": 1e+20, "900 K": 8e+20}, "seebeck_coefficient_at_that_power_factor_microvolt_per_K": {"600 K": -162, "900 K": -101}}, "gap_of_these_bands_eV": 0.95}, "structure": {"cell": {"a": 3.232, "c": 25.639}, "sites": [["W", "1a", 0, 0, 0], ["W", "2h", "1/3", "2/3", 0.2501], ["Mo", "1b", 0, 0, 0.5], ["Se", "2h", "1/3", "2/3", 0.0659], ["Se", "2h", "1/3", "2/3", 0.4344], ["S", "2g", 0, 0, 0.19], ["S", "2g", 0, 0, 0.3103]], "relaxed_in": "r²SCAN+rVV10", "starting_structure": "a calculated one from the Alexandria database"}, "ground_state": {"method": "r²SCAN+rVV10", "program": "dft", "energy_above_hull_meV_per_atom": 14, "magnetic_order": "none"}, "notes_on_the_results": {"notes": ["The bands are r²SCAN's, corrected by a fit to HSE06's own levels at 35 k-points. Near the edges the fit misses a point that is left out of it by about 2 meV, on average.", "The bands have a gap of 0.95 eV, against a gap of 0.72 eV in r²SCAN with spin–orbit coupling. HSE06 was made self-consistent on a thin k-mesh, which can widen a narrow gap by about 0.05 eV.", "The sums count the calculated bands' states within 1.2 eV of the band edges, with BoltzTraP2's limit on the Fermi function's argument (fd._FD_XMAX) set to 60. For the second set, our script finds the mean squared velocity at each energy in bins of 0.005 meV, on up to eight randomly shifted k-meshes.", "BoltzTraP2 interpolated the bands from 161 k-points that symmetry leaves distinct, and misses further points near the edges by about 2 meV. The crystal's lattice planes lie up to 25.6 Å apart, so each k-point near a band edge was put on a line of 16 across the zone, at right angles to those planes. As a check, the sums were repeated with lines of half as many, and with a Fourier series that is smoother from one line to the next, each time with other random shifts. That changes the given tables of Seebeck coefficients and conductivities by 5% or less, with a coefficient's size taken as at least 86 μV/K and at most 500. Any that it changes by over 5%, or doesn't give, is null, as is an axis's coefficient wherever its conductivity is. So is any mass or power factor that rests on one, or itself changes by over 10%, or whose best doping isn't settled. The values along an axis are null wherever it conducts under 2% as well as the best, since the fit's errors of a few meV can exceed the bands' own dispersion along it.", "The undoped crystal's own electrons and holes change the coefficient by 10 μV/K or more up to 10¹⁸ per cm³ at 900 K, and the second set's often at heavier doping and lower temperature too. Those values hang on the gap, and on giving electrons and holes the same relaxation time.", "The undoped values hang on the gap, and the coefficient above all on the assumption that electrons and holes have the same relaxation time. At 600 and 900 K the two sets disagree even in its sign, so the bands alone don't settle it. At 600 K they hold only for a perfect crystal, since a real one's defects can outnumber so few carriers. At 300 K so few carriers cross the gap that they aren't given.", "The values without an axis are for grains of all orientations side by side. It can conduct under 5% as well along c as it does at best, so the coefficient there is of little use, and a few carriers of the other sign can set it.", "The highest power factor is sought among the dopings of 10¹⁷ to 10²¹ per cm³ that give the coefficient the carriers' own sign, and leave the Fermi level within 0.5 eV of the gap. At 600 and 900 K it is still rising at one of those limits. At 600 and 900 K its coefficient is under 100 μV/K in size, so the carriers' own conduction of heat would leave a poor thermoelectric.", "The remaining notes are on the crystal's structure and ground state.", "The crystal's relaxation began in space group P3m1 with 12 atoms in the primitive cell, and ended within 0.03 Å of the higher symmetry of space group P-6m2.", "At its size, the gap in r²SCAN+rVV10 is typically 20 to 40% too narrow, by our tests, and can be under half the real one."]}, "run_times": {"this_property": ["r²SCAN single point, 2 runs (12 atoms): 10 s (49 k-points) and 26 s (288 k-points) on 4 vCPUs (AMD EPYC).", "r²SCAN single point with band energies (12 atoms, 200 k-points, bands at 91 k-points): 18 s on 16 vCPUs (AMD EPYC).", "r²SCAN single point with band energies (12 atoms, 200 k-points, bands at 12 k-points): 26 s on 4 vCPUs (AMD EPYC).", "r²SCAN+SOC single point with band energies, 5 runs (12 atoms, 162 k-points): from 19 s (bands at 38 k-points) to 67 s (bands at 7 k-points) on 16 vCPUs, summing to 3.1 min.", "Gaussian-process model of a hybrid's correction to the bands, 3 runs: 1 to 2 s each on 4 vCPUs (AMD EPYC), summing to 4 s.", "HSE06+SOC single point with band energies, 3 runs (12 atoms, 25 k-points, light settings): from 3.0 min (bands at 9 k-points) to 6.6 min (bands at 12 k-points) on 16 vCPUs, summing to 13 min.", "r²SCAN+SOC single point with band energies, 2 runs (12 atoms, 162 k-points, bands at 59 k-points): 44 to 48 s each on 16 vCPUs (Intel Xeon).", "BoltzTraP2, band interpolation and Boltzmann transport, 3 runs (12 atoms, 16 bands): from 25 s (93 irreducible k-points) to 69 s (161 irreducible k-points) on 4 vCPUs (AMD EPYC), summing to 2.6 min.", "Together these used 5.1 vCPU-hours."]}}